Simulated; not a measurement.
{"formula": "Pt3CuAl", "space_group": "Cmcm", "property": "Bader charges", "method": {"name": "r²SCAN, with Bader's analysis of the density", "program": "our DFT code", "known_error": "In our tests on over 100 crystals, our DFT code's and VASP's mean charges of an element differed by 0.01 e in the median, and by about 0.3 e at most, in perchlorates, where our DFT code's match a calculation with all the electrons."}, "notes": ["Sites are numbered by element in the order of the structure's list, and are given only where an element's atoms differ by 0.05 e or more.", "A Bader charge is not an oxidation state: in a salt it's usually smaller, and in an alloy it also counts how the atoms share the space.", "Our own script averages the atoms' charges, and gives any maximum of the density on a bond between two like atoms of a non-metal or metalloid to those atoms.", "Electrons between the atoms, as in an electride, count as an atom's unless the density has a maximum there.", "The values leave out spin–orbit coupling."], "structure": {"cell": {"a": 3.969, "b": 17.893, "c": 3.961}, "sites": [["Pt", "4c", 0, 0.0573, 0.25], ["Pt", "4c", 0, 0.2498, 0.25], ["Pt", "4c", 0, 0.4414, 0.25], ["Cu", "4c", 0, 0.8478, 0.25], ["Al", "4c", 0, 0.6525, 0.25]], "relaxed_in": "r²SCAN", "starting_structure": "a calculated one from the Alexandria database"}, "values": {"mean_charges_e": {"Pt": -0.84, "Cu": 0.31, "Al": 2.2}, "charges_of_unlike_sites_e": {"Pt1": -0.64, "Pt2": -1.19, "Pt3": -0.68}, "mean_basin_volumes_Å3": {"Pt": 18.5, "Cu": 10.1, "Al": 4.8}}, "ground_state": {"method": "r²SCAN", "program": "our DFT code", "energy_above_hull_meV_per_atom": 12, "magnetic_order": "none"}, "run_times": {"this_property": ["Our DFT code, r²SCAN single point with Bader charges (10 atoms, 630 k-points): 39 s on 4 vCPUs (AMD EPYC)."]}}